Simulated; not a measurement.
{"formula": "RbKNaCl3", "space_group": "P2_1/m", "property": "Bader charges", "method": {"name": "r²SCAN+rVV10, with Bader's analysis of the density", "program": "our DFT code", "known_error": "In our tests on over 100 crystals, our DFT code's and VASP's mean charges of an element differed by 0.01 e in the median, and by about 0.3 e at most, in perchlorates, where our DFT code's match a calculation with all the electrons."}, "notes": ["A Bader charge is not an oxidation state: in a salt it's usually smaller, and in an alloy it also counts how the atoms share the space.", "Our own script averages the atoms' charges, and gives any maximum of the density on a bond between two like atoms of a non-metal or metalloid to those atoms.", "The remaining notes are on the crystal's structure and ground state.", "The gap of a halide in r²SCAN+rVV10 is typically 25 to 35% too narrow, by our tests."], "structure": {"cell": {"a": 7.548, "b": 4.301, "c": 11.065, "beta": 102.27}, "sites": [["Rb", "2e", 0.1511, 0.25, 0.183], ["K", "2e", 0.7373, 0.25, 0.4486], ["Na", "2e", 0.3726, 0.25, 0.8601], ["Cl", "2e", 0.0603, 0.25, 0.6755], ["Cl", "2e", 0.5464, 0.25, 0.6697], ["Cl", "2e", 0.7231, 0.25, 0.0182]], "relaxed_in": "r²SCAN+rVV10", "starting_structure": "a calculated one from the Alexandria database"}, "values": {"mean_charges_e": {"Rb": 0.86, "K": 0.85, "Na": 0.88, "Cl": -0.86}, "mean_basin_volumes_Å3": {"Rb": 28.1, "K": 21.3, "Na": 9.8, "Cl": 37.6}}, "ground_state": {"method": "r²SCAN+rVV10", "program": "our DFT code", "energy_above_hull_meV_per_atom": 30, "magnetic_order": "none"}, "run_times": {"this_property": ["Our DFT code, r²SCAN+rVV10 single point with Bader charges (12 atoms, 120 k-points): 14 s on 16 vCPUs (Intel Xeon)."]}}